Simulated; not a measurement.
{"formula": "HoNiSb", "space_group": "F-43m", "property": "relaxed structure and ground state", "method": {"name": "PBE+U (U = 6.2 eV on Ni)", "program": "our DFT code", "in_general": "The crystal is relaxed with density functional theory in our DFT code, a plane-wave PAW code, using PBE+U, with spin. That is PBE, a GGA functional, with Dudarev's U of 2.4 eV on V, 2.8 eV on Cr, 3.9 eV on Mn, 3.5 eV on Fe, 3.32 eV on Co, 6.2 eV on Ni, 4.38 eV on Mo and 6.2 eV on W. DFT starts from a learned potential's guess (PET-MAD or PET-OMat) where that lies near the starting structure, and from the starting structure too where the guess goes far. A few collinear magnetic orders are tried wherever a moment survives, and the relaxation keeps the starting symmetry unless such an order, or an order of the orbitals, lowers it. All this is at 0 K, for perfectly ordered crystals, without zero-point energy, spin–orbit coupling or long-range dispersion forces. Each U acts on the metal's d orbitals, made orthogonal to its neighbours' orbitals. The values are those that Wang et al. use (2021, Sci. Rep. 11, 15496), but we refitted V's, Cr's and Fe's to measured enthalpies, since theirs act on other orbitals and are too strong on these. With a U the d electrons can settle in several states, so our DFT code searches for the lowest within the cell. Where its orbitals have less symmetry than the crystal, the atoms are free to follow.", "caveats": ["Holding 4f in the core leaves false steps in formation energy. Beyond La's own error against measurement, our sesquioxides in plain PBE are bound too weakly by 0.5 eV for each Pr, 0.3 for Nd and 0.2 for Sm or Lu, while Gd to Tm lie within 0.1.", "The steps are smaller in halides and alloys. The energy above competing phases mostly cancels these steps. A frozen 4f shell overstates the lanthanides' contraction. In our r²SCAN tests against measured cells, insulators' volumes were typically 2% too large with Pr or Nd and 1 to 2% too small with Dy to Tm, against 0.5% too large with Y, La or Lu.", "Our PAW files hold the 4f electrons of Ho in the core, as those of a trivalent ion, so its 4f moments and levels are left out unless a method treats that shell by name."]}, "notes": ["Ho is calculated as trivalent, with its 4f electrons held in the core, so their moment and levels are left out. Its PAW file is pslibrary's, regenerated by Quantum ESPRESSO 7.5's atomic code with an added f projector that was set by agreement with VASP."], "values": {"volume_Å3_per_atom": 21.36, "density_g_per_cm3": 8.95, "band_gap_eV": 0.0, "magnetic_order_without_4f_moments": "none"}, "structure": {"cell": {"a": 6.353}, "sites": [["Ho", "4a", 0, 0, 0], ["Ni", "4c", 0.25, 0.25, 0.25], ["Sb", "4b", 0.5, 0.5, 0.5]], "relaxed_in": "PBE+U (U = 6.2 eV on Ni)", "starting_structure": "a measured one from the Crystallography Open Database", "before_relaxation": {"space_group": "F-43m", "cell": {"a": 6.29}, "sites": [["Ho", "4a", 0, 0, 0], ["Ni", "4c", 0.25, 0.25, 0.25], ["Sb", "4b", 0.5, 0.5, 0.5]]}}, "measured": ["Measured at an unlisted temperature: a = 6.290 Å (Proc. Rare Earth Res. Conf., 11th 2, 642, 1974; COD 1537832). The relaxed volume is 3.0% larger."], "notes_on_the_results": {"notes": ["Relaxed HoNiSb: space group F-43m, 3 atoms in the primitive cell, 21.36 Å³ per atom, 8.95 g/cm³", "Neighbours: Ho has 4 Ni at 2.75 Å and 6 Sb at 3.18 Å. Ni has 4 Sb at 2.75 Å and 4 Ho at 2.75 Å. Sb has 4 Ni at 2.75 Å and 6 Ho at 3.18 Å.", "Formation energy: not given, since in PBE+U it is measured from an energy of Ni fitted to oxides and halides, which may not hold here. In our tests in r²SCAN+U such fitted energies put FeS₂, MoS₂, VN, WC and NiAl 0.3 to 0.6 eV per atom above their measured enthalpies.", "Energy above competing phases: not given, for the same reason.", "Holding 4f in the core leaves false steps in formation energy. Beyond La's own error against measurement, our sesquioxides in plain PBE are bound too weakly by 0.5 eV for each Pr, 0.3 for Nd and 0.2 for Sm or Lu, while Gd to Tm lie within 0.1. The steps are smaller in halides and alloys. The energy above competing phases mostly cancels these steps. A frozen 4f shell overstates the lanthanides' contraction. In our r²SCAN tests against measured cells, insulators' volumes were typically 2% too large with Pr or Nd and 1 to 2% too small with Dy to Tm, against 0.5% too large with Y, La or Lu.", "Magnetism: no moments. No lower state came from starting with parallel spins. Ho's 4f moment is left out, since its 4f electrons are held in the core.", "Occupations of the d shells' natural orbitals, out of 1 for each spin, with U = 6.2 eV on Ni: Ni, 0.92 × 2, 0.91 × 3 in both spins.", "Band gap (PBE+U): none, as the valence and conduction bands overlap, by at least 0.06 eV. The density of states at the Fermi level, averaged over about 0.1 eV, is 0.06 per eV per atom."], "on_the_method": {"caveats": ["Formation energy: not given, since in PBE+U it is measured from an energy of Ni fitted to oxides and halides, which may not hold here. In our tests in r²SCAN+U such fitted energies put FeS₂, MoS₂, VN, WC and NiAl 0.3 to 0.6 eV per atom above their measured enthalpies."]}}, "run_times": {"this_calculation": ["The learned potential PET-OMat, first guess at the structure, which DFT may not use (3 atoms): 7 s on 4 vCPUs (Intel Xeon).", "Our DFT code, PBE+U single point, 5 runs (3 atoms): from 2 s (5×5×5 k-mesh, spin-polarised) to 4 s (8×8×8 k-mesh, spin-polarised, light settings) on 4 vCPUs (AMD EPYC), summing to 13 s.", "Our DFT code, PBE+U relaxation, 2 runs (3 atoms): 7 s (9×9×9 k-mesh, 5 steps) and 18 s (15×15×15 k-mesh, 4 steps) on 4 vCPUs (AMD EPYC).", "Our DFT code, PBE+U single point with band energies, 3 runs (3 atoms, 15×15×15 k-mesh): from 4 s (bands at 11 k-points) to 10 s (bands at 377 k-points) on 4 vCPUs (AMD EPYC), summing to 20 s.", "Together these used 4.3 vCPU-minutes."]}}